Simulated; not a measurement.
{"formula": "Rb3Hg2Cl7", "space_group": "I4/mmm", "property": "Bader charges", "method": {"name": "r²SCAN+rVV10, with Bader's analysis of the density", "program": "our DFT code", "known_error": "In our tests on over 100 crystals, our DFT code's and VASP's mean charges of an element differed by 0.01 e in the median, and by about 0.3 e at most, in perchlorates, where our DFT code's match a calculation with all the electrons."}, "notes": ["Sites are numbered by element in the order of the structure's list, and are given only where an element's atoms differ by 0.05 e or more.", "A Bader charge is not an oxidation state: in a salt it's usually smaller, and in an alloy it also counts how the atoms share the space.", "Our own script averages the atoms' charges, and gives any maximum of the density on a bond between two like atoms of a non-metal or metalloid to those atoms.", "The values leave out spin–orbit coupling."], "caution": "The crystal's structure or ground state is in some doubt; see the notes after the results.", "values": {"mean_charges_e": {"Rb": 0.89, "Hg": 0.95, "Cl": -0.65}, "charges_of_unlike_sites_e": {"Cl1": -0.62, "Cl2": -0.69, "Cl3": -0.64}, "mean_basin_volumes_Å3": {"Rb": 29.5, "Hg": 18.8, "Cl": 32.5}}, "structure": {"cell": {"a": 5.272, "c": 26.189}, "sites": [["Rb", "2a", 0, 0, 0], ["Rb", "4e", 0, 0, 0.1774], ["Hg", "4e", 0, 0, 0.3984], ["Cl", "2b", 0, 0, 0.5], ["Cl", "4e", 0, 0, 0.3003], ["Cl", "8g", 0, 0.5, 0.0947]], "relaxed_in": "r²SCAN+rVV10", "starting_structure": "a calculated one from the Alexandria database"}, "ground_state": {"method": "r²SCAN+rVV10", "program": "our DFT code", "energy_above_hull_meV_per_atom": 28, "magnetic_order": "none"}, "notes_on_the_results": {"notes": ["The basins leave out 3% of the cell, where the density is under 0.001 electrons per bohr³.", "The remaining notes are on the crystal's structure and ground state.", "At its size, the gap in r²SCAN+rVV10 is typically 20 to 40% too narrow, by our tests, and can be under half the real one."]}, "run_times": {"this_property": ["Our DFT code, r²SCAN+rVV10 single point with Bader charges (12 atoms, 100 k-points): 42 s on 4 vCPUs (Intel Xeon)."]}}